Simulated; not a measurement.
{"material": "amorphous Y₅₉Si₄₁ oxide", "nominal_atomic_percent": {"O": 63.03, "Si": 15.16, "Y": 21.81}, "how_its_cells_were_made": "The learned potential PET-MAD-S 1.6 cooled 6 melts of about 100 atoms (starting temperature 4000 to 4400 K) at 87 to 96 K/ps, with its pressure corrected to DFT's, to 45% of their starting temperature, and then to 300 K in a few ps. VASP, in r²SCAN+rVV10 without spin, then relaxed each glass's atoms and volume at 0 K. Springs kept the hot anions from pairing. So fast a quench leaves more disorder than a real glass has, and the composition may really crystallise or unmix.", "cells": 6, "density": {"method": "The volume that VASP's r²SCAN+rVV10 gave after the learned potential's quench.", "known_error": "It was 4% from the measured density (root mean square) in 45 oxide glasses and dense films.", "g_per_cm3": 4.23}, "thermal_conductivity": {"method": "Calculated by the harmonic theory of Allen and Feldman, in r²SCAN+rVV10 without spin, by our plane-wave PAW DFT code. That relaxed each cell's atoms again at its volume, to 0.003 eV/Å, and found its force constants by perturbation theory, at 500 eV and Γ. They were interpolated to 4×4×4 wavevectors, with the long-ranged forces of the Born charges. A mode's diffusivity sums its couplings to the others by the heat flux, and we gave that sum's delta function a Gaussian's standard deviation of 1.1 to 1.2 meV, which is four spacings of the lower half of the modes. The modes have Bose–Einstein statistics, and the structure is frozen at every temperature. Anharmonicity, the long free paths of sound waves, any electrons' heat and a film's interfaces are left out.", "known_error": "It usually reads low, and it failed its check on films. For about 55 bulk oxide glasses at room temperature, it gave a median 0.8 of the measured value, and 0.65 to 1.1 for eight in ten. About a quarter of those were measured as diffusivities, which we multiplied by our own heat capacities. For 19 oxide and nitride films the median was 0.8 too, but that range was 0.5 to 1.6, and it predicted the changes between one laboratory's films no better than assuming none. In–Zn and In–Ga–Zn oxides read 0.45 to 0.75, and no oxide of Hf or Zr could be checked. Other temperatures are nearly unchecked, and the cold values can be much lower still, as Si₃N₄'s was at 100 K.", "numerical_tests": "In tests on three to fourteen oxide cells each, other k-points, a higher cutoff or HSE06 moved the value at 300 K by under 2%. Twice the atoms moved Al₂O₃'s by 2%, and SiO₂'s by −1 ± 8%. VASP's force constants, with our own sum, agreed within 3% in two cells.", "cautions": ["Some of these results are doubtful; see the notes after them."], "at_300_k_w_per_m_k": 0.769, "its_standard_error_over_the_cells": 0.009, "by_cell_at_300_k_w_per_m_k": {"1": 0.763, "2": 0.767, "3": 0.759, "4": 0.811, "5": 0.749, "6": 0.766}, "thermal_diffusivity_at_300_k_mm2_per_s": 0.349, "by_temperature_w_per_m_k": {"100 K": 0.426, "150 K": 0.568, "200 K": 0.66, "250 K": 0.724, "300 K": 0.769, "400 K": 0.827, "500 K": 0.862, "600 K": 0.883}, "notes_on_the_results": {"cautions": ["In cell 4, some interpolated modes away from Γ are imaginary, and are left out."]}}, "minimum_thermal_conductivity": {"method": "Cahill and Pohl's formula, for comparison, with the speeds of sound from Voigt's averages of VASP's r²SCAN+rVV10 elastic constants. For those a learned potential proposed how the ions follow a strain.", "known_error": "For about 75 oxides and nitrides, the value at 300 K was a median 1.0 times the measured one, and 0.7 to 1.6 for eight in ten. Such cells' Young's moduli average about a fifth under the measured ones, so the speeds are probably a tenth low.", "longitudinal_and_transverse_speeds_km_per_s": [5.82, 3.09], "at_300_k_w_per_m_k": 1.0, "at_high_temperature_w_per_m_k": 1.2}, "thermodynamics": {"method": "Our harmonic sums over the same r²SCAN+rVV10 modes of our DFT code, at constant volume.", "known_error": "They weren't checked against measurements. They leave out anharmonicity, expansion, the glass transition and the configurational entropy.", "heat_capacity_j_per_g_k": {"100 K": 0.213, "150 K": 0.323, "200 K": 0.407, "250 K": 0.471, "300 K": 0.521, "400 K": 0.589, "500 K": 0.632, "600 K": 0.659}, "vibrational_entropy_at_300_k_j_per_k_and_mole_of_atoms": 18.2, "zero_point_energy_mev_per_atom": 79.3}, "vibrations": {"method": "Our sums over the same harmonic r²SCAN+rVV10 modes and Allen–Feldman diffusivities of our DFT code, with the cells pooled. A participation ratio is 1 where all atoms share a mode's energy equally.", "known_error": "They weren't checked against measurements. In four cells of various glasses, VASP's wavenumbers agreed within about 5 cm⁻¹ (root mean square). So small a cell describes the lowest band poorly, and overstates a localised mode's participation ratio.", "columns": ["per cent of the modes", "their mean diffusivity in mm²/s", "per cent of the conductivity at 300 K", "their mean participation ratio at Γ", "per cent of the infrared intensity at Γ, by the Born charges of every cell"], "by_wavenumber_per_cm": {"0 to 100": [7.0, 0.729, 20.5, 0.28, 0.9], "100 to 200": [18.3, 0.474, 33.8, 0.34, 5.4], "200 to 300": [17.2, 0.319, 20.0, 0.42, 13.7], "300 to 400": [13.0, 0.22, 9.3, 0.34, 11.3], "400 to 500": [11.7, 0.243, 7.9, 0.33, 13.6], "500 to 600": [10.3, 0.232, 5.7, 0.33, 9.5], "600 to 700": [3.6, 0.113, 0.8, 0.12, 2.9], "700 to 800": [1.9, 0.032, 0.1, 0.08, 2.8], "800 to 900": [5.6, 0.075, 0.5, 0.09, 12.4], "900 to 1000": [7.5, 0.159, 1.1, 0.15, 18.4], "1000 to 1100": [3.5, 0.191, 0.5, 0.1, 8.0], "1100 to 1200": [0.4, 0.076, 0.0, 0.03, 1.0], "1200 to 1300": [0.1, 0.023, 0.0, 0.02, 0.2]}}, "dielectric_response": {"method": "Perturbation theory in r²SCAN+rVV10 by our DFT code, on a shifted 2×2×2 mesh, with the ions' part from the harmonic modes at Γ. One soft mode can dominate that part in a cell, so these are medians over every cell.", "known_error": "These weren't themselves checked against measurements. In 356 oxide cells both constants were a median 2% above those of a method in VASP, whose static constant erred by about 25% against measured oxides. That one was 1.6 to 1.8 times too high for five of nine films with much La or Zr, and only 0.4 to 0.6 of the four highest measured constants, those of Nb₂O₅, SrTa₂O₆, LaLuO₃ and a bismuth borate.", "electronic_dielectric_constant": 3.26, "static_dielectric_constant": 12.6, "mean_born_charges_e": {"O": -2.05, "Si": 3.19, "Y": 3.7}}, "run_times": ["r²SCAN+rVV10 relaxation, perturbation theory with a field and Allen–Feldman sums in our DFT code, 6 runs (100 to 103 atoms): 466 to 560 s each on 16 vCPUs (AMD EPYC)."]}